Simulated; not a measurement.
{"formula": "LiInO2", "space_group": "I4_1/amd", "property": "infrared spectrum", "method": {"name": "r²SCAN, from the harmonic vibrations at Γ and the Born charges", "program": "dft", "known_error": "In our tests of r²SCAN on 200 measured infrared and Raman lines of 41 crystals, half of the frequencies were within 1.6% and nine in ten within 7%, soft ones worst, but no intensity was compared with a measurement."}, "notes": ["Only a few kinds of bond are examined in naming a mode's motion, so it may also stretch others.", "The lines are at their harmonic, transverse frequencies. Stability away from Γ wasn't calculated. Intensities are areas, averaged over directions and for a mole of the formula as it's written. A relative one has the largest as 100, and is null where symmetry forbids the line. Brackets give the direction of the field that is absorbed. Only the main shares of the kinetic energy are given.", "The remaining notes are on the crystal's structure and ground state.", "The gap in r²SCAN is typically 20 to 30% too narrow, by our tests."], "caution": "Some of these results are doubtful; see the notes after them.", "values": {"infrared_active_lines": 5, "strongest_line_cm-1": 223, "its_intensity_km_per_mol": 941, "total_intensity_km_per_mol": 2634, "highest_polar_longitudinal_frequency_cm-1": 672, "lines": [{"frequency_cm-1": 130, "symmetry": "B1g", "relative_intensity": null, "raman_active": true, "kinetic_energy": "Li 52%, In 36%", "motion": "stretches Li–O"}, {"frequency_cm-1": 139, "symmetry": "A2u (∥ c)", "relative_intensity": 41, "raman_active": false, "kinetic_energy": "Li 90%", "motion": "stretches Li–O"}, {"frequency_cm-1": 145, "symmetry": "Eg", "relative_intensity": null, "raman_active": true, "kinetic_energy": "In 92%"}, {"frequency_cm-1": 220, "symmetry": "Eg", "relative_intensity": null, "raman_active": true, "kinetic_energy": "O 84%, Li 16%", "motion": "stretches Li–O"}, {"frequency_cm-1": 223, "symmetry": "Eu (⊥ c)", "relative_intensity": 100, "raman_active": false, "kinetic_energy": "O 78%", "motion": "stretches Li–O"}, {"frequency_cm-1": 265, "symmetry": "B1g", "relative_intensity": null, "raman_active": true, "kinetic_energy": "In 62%, Li 36%"}, {"frequency_cm-1": 326, "symmetry": "Eu (⊥ c)", "relative_intensity": 1, "raman_active": false, "kinetic_energy": "Li 80%", "motion": "stretches Li–O"}, {"frequency_cm-1": 333, "symmetry": "A2u (∥ c)", "relative_intensity": 46, "raman_active": false, "kinetic_energy": "O 70%, In 25%", "motion": "stretches In–O"}, {"frequency_cm-1": 349, "symmetry": "Eg", "relative_intensity": null, "raman_active": true, "kinetic_energy": "Li 81%, O 15%"}, {"frequency_cm-1": 376, "symmetry": "A1g", "relative_intensity": null, "raman_active": true, "kinetic_energy": "O 100%", "motion": "stretches In–O"}, {"frequency_cm-1": 408, "symmetry": "B2u", "relative_intensity": null, "raman_active": false, "kinetic_energy": "O 100%", "motion": "stretches In–O"}, {"frequency_cm-1": 498, "symmetry": "B1g", "relative_intensity": null, "raman_active": true, "kinetic_energy": "O 87%", "motion": "stretches In–O"}, {"frequency_cm-1": 509, "symmetry": "Eu (⊥ c)", "relative_intensity": 91, "raman_active": false, "kinetic_energy": "O 94%", "motion": "stretches In–O"}, {"frequency_cm-1": 562, "symmetry": "Eg", "relative_intensity": null, "raman_active": true, "kinetic_energy": "O 96%", "motion": "stretches In–O"}]}, "structure": {"origin_choice": 2, "cell": {"a": 4.325, "c": 9.319}, "sites": [["Li", "4a", 0, 0.75, 0.125], ["In", "4b", 0, 0.25, 0.375], ["O", "8e", 0, 0.25, 0.141]], "relaxed_in": "r²SCAN", "starting_structure": "a calculated one from the Materials Project"}, "ground_state": {"method": "r²SCAN", "program": "dft", "energy_above_hull_meV_per_atom": 0, "magnetic_order": "none"}, "notes_on_the_results": {"notes": ["By symmetry, the optical modes are A1g + 3B1g + 4Eg, seen in Raman spectra alone; 2A2u + 3Eu, seen in infrared spectra alone; and B2u, seen in neither.", "The second strongest line, at 509 cm⁻¹, is 91% as strong as the strongest, so a small error could make them change places.", "The Born charges, as means over directions and each element's atoms, are 1.11 for Li, 3.28 for In and −2.19 for O. A line's dipole needn't follow from the mean Born charges, since their principal values run from −2.81 to −1.64 for O."]}, "run_times": {"this_property": ["r²SCAN DFPT Γ-point phonons, permittivity and Born charges with their ground state (8 atoms, 128 k-points, further k-points of its own for the field's response): 27 s on 4 vCPUs (Intel Xeon)."]}}